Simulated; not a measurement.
{"formula": "GaS2", "space_group": "P-1", "property": "Seebeck coefficient against doping and temperature", "of": {"carriers": "electrons"}, "method": {"name": "Boltzmann equation at a constant relaxation time, on r²SCAN's bands with spin–orbit coupling and without rVV10", "program": "The DFT code and BoltzTraP2 26.3.1", "known_error": "In our only tests with gaps over 1 eV in r²SCAN, on three oxides and TiCoSb, whose gaps reach 2.2 eV, it fell short of all 14 measured coefficients, typically by a third."}, "notes": ["BoltzTraP2 interpolated the bands from 671 k-points that symmetry leaves distinct, and misses further points near the edges by about 1 meV.", "Each mass is that of one parabolic band with as many electrons and the same conductivity or Seebeck coefficient.", "The values without an axis are for grains of all orientations side by side. In so low a symmetry the axes are the conductivity's principal ones, which are found anew at each doping and temperature.", "While one sign of carrier conducts, the coefficient depends on how the relaxation time changes with energy, and not on its length. The second set of values has scattering in proportion to the density of states, which in doped crystals missed measurements by more, nearly always falling short, and sometimes had the wrong sign.", "Doping only moves the Fermi level in the static crystal's bands, which is crude at 10²¹ per cm³. Phonon drag and polarons are left out, and whether the crystal can be so doped or so heated isn't calculated.", "The remaining notes are on the crystal's structure and ground state.", "The gap in r²SCAN+rVV10 is typically 20 to 30% too narrow, by our tests."], "caution": "Some of these results are doubtful; see the notes after them.", "values": {"net_doping_per_cm3": [1e+18, 1e+19, 1e+20, 1e+21], "seebeck_coefficient_microvolt_per_K": {"300 K": [-433, -243, -107, -38], "600 K": [-565, -370, -200, -73], "900 K": [-642, -446, -259, -103]}, "seebeck_coefficient_with_scattering_by_density_of_states_microvolt_per_K": {"300 K": [-366, -178, -37, -34], "600 K": [-466, -271, -102, -48], "900 K": [-538, -342, -162, -61]}, "seebeck_coefficient_by_axis_microvolt_per_K": {"best conducting": {"300 K": [-439, -250, -115, -40], "600 K": [-577, -382, -211, -74], "900 K": [-652, -455, -267, -100]}, "second": {"300 K": [-421, -229, -81, -24], "600 K": [-522, -326, -151, -57], "900 K": [-592, -395, -211, -100]}, "third": {"300 K": [-413, -222, -91, -20], "600 K": [-542, -348, -186, -67], "900 K": [-633, -439, -258, -147]}}, "conductivity_over_relaxation_time_1e18_per_ohm_m_s": {"300 K": [0.064, 0.64, 5.8, 46], "600 K": [0.058, 0.57, 5.4, 45], "900 K": [0.052, 0.52, 5.0, 43]}, "conductivity_over_relaxation_time_by_axis_1e18_per_ohm_m_s": {"best conducting": {"300 K": [0.14, 1.4, 13, 120], "600 K": [0.13, 1.3, 13, 120], "900 K": [0.13, 1.3, 12, 110]}, "second": {"300 K": [0.042, 0.41, 3.2, 11], "600 K": [0.031, 0.3, 2.5, 11], "900 K": [0.022, 0.22, 1.9, 11]}, "third": {"300 K": [0.015, 0.14, 0.99, 6.2], "600 K": [0.011, 0.11, 0.92, 6.2], "900 K": [0.0091, 0.09, 0.84, 6.7]}}, "undoped_seebeck_coefficient_microvolt_per_K": {"900 K": -679}, "undoped_seebeck_coefficient_with_scattering_by_density_of_states_microvolt_per_K": {"900 K": -788}, "undoped_seebeck_coefficient_by_axis_microvolt_per_K": {"best conducting": {"900 K": -726}, "second": {"900 K": -605}, "third": {"900 K": -319}}, "undoped_conductivity_over_relaxation_time_1e18_per_ohm_m_s": {"900 K": 0.0025}, "undoped_conductivity_over_relaxation_time_by_axis_1e18_per_ohm_m_s": {"best conducting": {"900 K": 0.0059}, "second": {"900 K": 0.0011}, "third": {"900 K": 0.00054}}, "undoped_carriers_of_each_sign_per_cm3": {"900 K": 4.2e+16}, "fermi_level_above_the_conduction_band_bottom_eV": {"300 K": [-0.06, 0.0, 0.11, 0.32], "600 K": [-0.19, -0.07, 0.07, 0.31], "900 K": [-0.35, -0.18, 0.02, 0.3]}, "conductivity_mass_in_electron_masses": {"300 K": [0.44, 0.44, 0.48, 0.61], "600 K": [0.49, 0.49, 0.52, 0.63], "900 K": [0.54, 0.54, 0.56, 0.66]}, "seebeck_mass_in_electron_masses": {"300 K": [0.63, 0.64, 0.84, 1.3], "600 K": [0.87, 0.89, 1.0, 1.2], "900 K": [1.1, 1.1, 1.1, 1.2]}, "highest_power_factor_over_relaxation_time_1e10_W_per_m_K2_s": {"300 K": 11, "600 K": 30, "900 K": 50}, "doping_at_that_power_factor_per_cm3": {"300 K": 4e+20, "600 K": 4e+20, "900 K": 5e+20}, "seebeck_coefficient_at_that_power_factor_microvolt_per_K": {"300 K": -72, "600 K": -120, "900 K": -145}, "with_a_coefficient_of_at_least_100_microvolt_per_K": {"highest_power_factor_over_relaxation_time_1e10_W_per_m_K2_s": {"300 K": 7.3}, "doping_at_that_power_factor_per_cm3": {"300 K": 1e+20}, "seebeck_coefficient_at_that_power_factor_microvolt_per_K": {"300 K": -101}}, "gap_of_these_bands_eV": 1.42}, "structure": {"cell": {"a": 3.68, "b": 5.008, "c": 7.489, "alpha": 101.25, "beta": 96.86, "gamma": 96.01}, "sites": [["Ga", "2i", 0.21, 0.4938, 0.3301], ["S", "2i", 0.1502, 0.6793, 0.0863], ["S", "2i", 0.3166, 0.775, 0.6267]], "relaxed_in": "r²SCAN+rVV10", "starting_structure": "a calculated one from the Alexandria database"}, "ground_state": {"method": "r²SCAN+rVV10", "program": "dft", "energy_above_hull_meV_per_atom": 118, "magnetic_order": "none"}, "notes_on_the_results": {"notes": ["The bands have a gap of 1.42 eV, against a gap of 1.42 eV without spin–orbit coupling.", "Within 0.3 eV of their bottom, the conduction bands have minima at the zone-boundary point k = (0, 0.5, 0) (one valley) and at a point near k = (0.01, 0.15, 0.2) (2 valleys, 0.17 eV higher). Here k is in the reciprocal axes of the conventional cell. Valleys with a barrier of under 15 meV between them count as one.", "The undoped values hang on the gap, and the coefficient above all on the assumption that electrons and holes have the same relaxation time. At 900 K they hold only for a perfect crystal, since a real one's defects can outnumber so few carriers. At 900 K the coefficient can be tens of μV/K off, since the sums count no state over 18 kT from the Fermi level. At 300 and 600 K the gap is too wide for the sums to give them.", "The highest power factor is sought among the dopings of 10¹⁷ to 10²¹ per cm³ that give the coefficient the carriers' own sign, and leave the Fermi level within 0.5 eV of the gap. At 300 K its coefficient is under 100 μV/K in size, so the carriers' own conduction of heat would leave a poor thermoelectric."]}, "run_times": {"this_property": ["r²SCAN single point, 2 runs (6 atoms): 6 s (72 k-points) and 11 s (280 k-points) on 4 vCPUs (AMD EPYC).", "r²SCAN single point with band energies, 3 runs (6 atoms, 72 k-points): from 6 s (bands at 15 k-points) to 14 s (bands at 236 k-points) on 4 vCPUs (AMD EPYC), summing to 27 s.", "r²SCAN+SOC single point with band energies, 3 runs (6 atoms, 72 k-points): from 10 s (bands at 265 k-points) to 14 s (bands at 304 k-points) on 16 vCPUs (AMD EPYC), summing to 35 s.", "BoltzTraP2, band interpolation and Boltzmann transport (6 atoms, 4 bands, 671 irreducible k-points): 9 s on 4 vCPUs (Intel Xeon).", "BoltzTraP2, band interpolation and search for valleys (6 atoms, 4 bands, 671 irreducible k-points): 7 s on 4 vCPUs (Intel Xeon).", "Together these used 13 vCPU-minutes."]}}